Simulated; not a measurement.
{"formula": "HgGa2Po4", "space_group": "I-4", "property": "Bader charges", "method": {"name": "r²SCAN+rVV10, with Bader's analysis of the density", "program": "our DFT code", "known_error": "In our tests on over 100 crystals, our DFT code's and VASP's mean charges of an element differed by 0.01 e in the median, and by about 0.3 e at most, in perchlorates, where our DFT code's match a calculation with all the electrons."}, "notes": ["A Bader charge is not an oxidation state: in a salt it's usually smaller, and in an alloy it also counts how the atoms share the space.", "Our own script averages the atoms' charges, and gives any maximum of the density on a bond between two like atoms of a non-metal or metalloid to those atoms.", "The values leave out spin–orbit coupling.", "The remaining notes are on the crystal's structure and ground state.", "Nearly all the compounds of Po from which the hull is built are copies of like elements' compounds, so a missing competing phase is likelier than usual.", "Without spin–orbit coupling, the gap in r²SCAN+rVV10 of a compound of Pb, Bi or Po can be far wider than the real one, as it is in PbTe and Bi₂Te₃.", "With spin–orbit coupling a gap in r²SCAN+rVV10 is usually too narrow, so it needn't be nearer the real one than the gap without."], "structure": {"cell": {"a": 6.308, "c": 12.156}, "sites": [["Hg", "2a", 0, 0, 0], ["Ga", "2b", 0, 0, 0.5], ["Ga", "2c", 0, 0.5, 0.25], ["Po", "8g", 0.2177, 0.2559, 0.6412]], "relaxed_in": "r²SCAN+rVV10", "starting_structure": "a guess, made by putting other elements into another crystal's structure, with its cell estimated from like compounds, by learned potentials and a fit to DFT's volumes"}, "values": {"mean_charges_e": {"Hg": 0.01, "Ga": 0.48, "Po": -0.24}, "mean_basin_volumes_Å3": {"Hg": 31.1, "Ga": 21.0, "Po": 42.2}}, "ground_state": {"method": "r²SCAN+rVV10", "program": "our DFT code", "energy_above_hull_meV_per_atom": 0, "magnetic_order": "none"}, "run_times": {"this_property": ["Our DFT code, r²SCAN+rVV10 single point with Bader charges (7 atoms, 144 k-points): 29 s on 4 vCPUs (AMD EPYC)."]}}